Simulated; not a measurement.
{"formula": "Ca3Ag5Ga6", "space_group": "Immm", "property": "optical response and colour of a metal", "method": {"name": "r²SCAN", "program": "dft", "known_error": "In our tests on 21 metals, its reflectance near 633 nm missed the measured one by 4 percentage points in the median, but by 19 to 28 in copper, TiN and AuAl₂, and in an earlier test by 38 in VN."}, "notes": ["The spectrum is that of independent particles, without local fields or spin–orbit coupling. The free electrons' damping isn't calculated, but taken as 0.1 eV. The transitions between bands are smeared by 0.1 eV, and their lifetimes, which would smooth peaks and dips, are left out.", "A reflectance is a flat surface's at normal incidence, and the colour is that of its mirror reflection in daylight. They and ε are means over polarisations. The film is free-standing and has that mean ε, and the sunlight is AM1.5G. The sphere is far smaller than the wavelength, and a value for a range is a mean over photon energy.", "r²SCAN puts the filled d bands of Ag too high, so any transitions from them begin too low, in a true metal by some tenths of an eV.", "The lowest plasmon is taken as the first energy at which ε₁ rises through zero with an ε₂ under 2, or under 5 if that zero is sharp. The strongest peak of energy loss can lie far higher. Over 8 eV ε₁ often grazes zero, so the plasmon can be many eV wide, and another zero could have counted. Its energy hasn't been tested against measurement."], "structure": {"cell": {"a": 4.298, "b": 9.997, "c": 13.069}, "sites": [["Ca", "2a", 0, 0, 0], ["Ca", "4i", 0, 0, 0.3055], ["Ag", "2d", 0.5, 0, 0.5], ["Ag", "8l", 0, 0.359, 0.3307], ["Ga", "4h", 0, 0.2053, 0.5], ["Ga", "8l", 0, 0.2862, 0.1275]], "relaxed_in": "r²SCAN", "starting_structure": "a calculated one from the Alexandria database"}, "values": {"unscreened_plasma_energy_of_free_electrons_eV": 4.42, "least_unscreened_plasma_energy_over_polarisations_eV": 3.36, "polarisation_of_plasmon_and_onset": "along a", "lowest_plasmon_eV": 11.89, "interband_onset_eV": null, "reflectance_percent": {"450 nm": 63, "550 nm": 65, "633 nm": 68, "650 nm": 69}, "permittivity_at_633_nm": {"ε1": -13, "ε2": 19}, "interband_ε2": {"0.5 eV": 82, "0.75 eV": 72, "1 eV": 51, "1.25 eV": 36, "1.5 eV": 29, "2 eV": 18, "3 eV": 8.4, "5 eV": 4.9}, "plasmonic_quality_−ε1/ε2_at_633_nm": 0.68, "colour_CIELAB": {"L*": 85, "a*": 0, "b*": 2, "C*": 2}, "sunlight_absorbed_by_an_opaque_piece_percent": 30, "daylight_through_a_10_nm_film_percent": 24, "width_of_hyperbolic_range_eV": 0.0, "absorption_of_a_small_sphere_in_water_um2_per_um3": {"400 to 700 nm": 18, "700 to 1350 nm": 3.8}, "mean_interband_ε2_from_800_to_2500_nm": 53}, "ground_state": {"method": "r²SCAN", "program": "dft", "energy_above_hull_meV_per_atom": 81, "magnetic_order": "none"}, "notes_on_the_results": {"notes": ["The free electrons' plasma energy is 4.42 eV (5.4 along a, 3.4 along b and 4.3 along c). The plasmon is given for light polarised along a, where the crystal conducts best. With the transitions between bands, the lowest plasmon lies at 11.89 eV, where that polarisation's ε₁ rises through zero and ε₂, with the free electrons' part, is 0.76.", "For light polarised along a, the ε₂ of the transitions between bands is already over 1 at 0.3 eV, the lowest energy that is looked at, so no onset is given. A clear window, in which it stays under 1 just above the plasmon, is looked for only where the plasmon lies under 5 eV.", "At 633 nm, by axis, ε is −20 + 20i along a, −9.1 + 12i along b and −9.4 + 24i along c. Depending on the polarisation, it reflects 75% along a, 65% along b and 65% along c, a contrast of 10 points.", "The absorption of a small sphere of it in water has no strong, clear peak between 0.5 and 5 eV, but rises to 102 μm² per μm³ by 5 eV. The sphere's plasmon needs ε₁ near −3.5 and a small ε₂.", "From 4.26 eV to 4.45 eV, ε₁ is negative for one polarisation and positive for another, and that is the widest of several such stretches. But to count as hyperbolic it has to be larger in size than ε₂ in both, and no such range is 0.05 eV wide. Within that stretch it comes nearest at 4.36 eV, where ε is −2.9 + 3.8i along a, 0.25 + 7.2i along b and −3.6 + 4.3i along c."]}, "run_times": {"this_property": ["r²SCAN single point with independent-particle optics (14 atoms, 288 k-points, 144-point k-mesh for the optics, 200 bands, k·p interpolation between the k-points): 97 s on 16 vCPUs (AMD EPYC)."]}}